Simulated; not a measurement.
{"material": "amorphous Ti₀.₆Al₀.₄O₁.₈ on SiGe", "family": "amorphous insulators on silicon, germanium and other cubic channels", "design": {"channel": "SiGe", "host": "Ti", "guest": "Al", "share": 0.4, "nitrogen": 0}, "what": "one periodic stack of amorphous Ti₀.₆Al₀.₄O₁.₈ and SiGe(001), with two interfaces", "formula": "Al18Ti27Ge44O97Si44", "method": "A stack is periodic, with two abrupt interfaces on SiGe(001), and has no native oxide, interlayer, hydrogen or fixed charge. The insulator has just enough extra anions to take the electrons of the faces' cut bonds. The channel is an unstrained, ordered cell of eight atoms, and not a random alloy. The insulator was melted and quenched between the faces by the learned potential PET-MAD, with every mass set to 25 u, under restraints that keep the channel whole, its back bonds free of anions, the anions apart and the film unpolarised. Then r²SCAN relaxed it for up to about eight steps at one k-point, with the channel's inner planes held, and lined up the two sides by the potentials at their atoms. The insulator's edges are medians over 6 cells of the glass alone, which PET-MAD quenched and r²SCAN relaxed. They are from PBE0 with 1/ε∞ of exact exchange, in one snapshot of PET-MAD's zero-point and 300 K vibrations. The channel's edges are HSE06's at r²SCAN's lattice, with the valence edge raised as spin–orbit coupling raises r²SCAN's. The code is our DFT code, but for the channel's lattice and spin–orbit shift and the glass's ε∞, which are VASP's.", "check_against_measurements": {"summary": "This method failed its check, against internal photoemission from one group on 12 channels and photoemission from seven groups on silicon. Between channels, a change in the insulator's conduction edge over the channel's valence edge was 0.68 eV off (root mean square), where 0.5 was allowed and predicting no change gives 0.70. A change of insulator was 0.69 eV off for electrons, against 0.64, and 0.87 for holes, against 0.92. Without silica, both were about twice as far off as predicting no change. Against internal photoemission, the conduction edges of insulators other than silica lay 0.5 eV too low on silicon, on average, and 0.5 eV too high on germanium. Barriers for holes were 0.7 eV too high on average, and Al₂O₃'s and HfO₂'s on silicon 0.9 to 2.3 eV too high. Nine of the alloy channels weren't compared, SiGe among them. The channel's gap, which the barrier for electrons subtracts, is unchecked, as are the density, the permittivity and the bonds.", "properties": {}}, "caveats": ["The potential feels no long-range field, and it sets where the ions near the interface end up, and so the interface's dipole. Melting eight pairs again in r²SCAN moved their mean barriers by up to 0.7 eV, and the standard errors leave that out.", "A stack has a gap if r²SCAN gives it over 0.3 eV at its one k-point. The others are averaged in, and the mean is unsound if they are the majority.", "By our own rule, a cell is partly crystallised if its cations' strongest Bragg peak is over half a perfect crystal's. Glassy ones have 0.15 to 0.4 of it, and some lie between.", "The hybrid's gaps of these glasses can miss those of real films by about 2 eV either way. Silica's is 9.9 eV against a measured 8.9 (Afanas'ev and Stesmans, 2000)."], "this_stack": {"electron_barrier_ev": 1.118, "hole_barrier_ev": 3.347, "r2scan_gap_at_one_k_point_ev": 1.115}, "mean_of_all_stacks": {"electron_barrier_ev": 0.784, "hole_barrier_ev": 3.682, "percent_with_a_gap": 80.0}, "partly_crystallised": false, "strongest_bragg_peak_of_the_cations": 0.223, "mean_atom_of_the_channel_faces": {"bonds_to_insulator_anions": 2.0, "bonds_to_insulator_cations": 0.0, "bonds_along_the_face": 0.0, "share_with_under_four_bonds": 0.062}, "largest_force_left_ev_angstrom": 0.138, "quench_ps": 13.8, "structure_from_learned_potential": {"lattice_angstrom": [[11.106, 0.0, 0.0], [0.0, 11.106, 0.0], [0.0, 0.0, 31.239]], "sites_fractional": [["Si", 0.0483, 0.047, 0.4568], ["Ge", 0.2458, 0.265, 0.4386], ["Si", 0.9881, 0.4913, 0.438], ["Ge", 0.2837, 0.7902, 0.4427], ["Si", 0.4889, 0.9922, 0.4379], ["Ge", 0.7753, 0.2795, 0.4464], ["Si", 0.5345, 0.5341, 0.4523], ["Ge", 0.7356, 0.7507, 0.438], ["Si", 0.1145, 0.3777, 0.3942], ["Ge", 0.3792, 0.1334, 0.3976], ["Si", 0.1253, 0.8949, 0.4049], ["Ge", 0.3869, 0.6256, 0.4039], ["Si", 0.6246, 0.3885, 0.4035], ["Ge", 0.8941, 0.1276, 0.4063], ["Si", 0.6177, 0.8806, 0.3946], ["Ge", 0.8776, 0.6305, 0.3973], ["Si", 0.0002, 0.2463, 0.3541], ["Ge", 0.2479, 0.0067, 0.3555], ["Si", 0.009, 0.7589, 0.3579], ["Ge", 0.2507, 0.5069, 0.3568], ["Si", 0.5094, 0.2571, 0.3569], ["Ge", 0.7548, 0.0079, 0.3576], ["Si", 0.5016, 0.7471, 0.3544], ["Ge", 0.7476, 0.5033, 0.3551], ["Si", 0.1223, 0.125, 0.3111], ["Ge", 0.3778, 0.375, 0.3111], ["Si", 0.1223, 0.625, 0.3111], ["Ge", 0.3778, 0.875, 0.3111], ["Si", 0.6223, 0.125, 0.3111], ["Ge", 0.8778, 0.375, 0.3111], ["Si", 0.6223, 0.625, 0.3111], ["Ge", 0.8778, 0.875, 0.3111], ["Si", 0.0027, 0.0, 0.2666], ["Ge", 0.2472, 0.25, 0.2666], ["Si", 0.0027, 0.5, 0.2666], ["Ge", 0.2472, 0.75, 0.2666], ["Si", 0.5027, 0.0, 0.2666], ["Ge", 0.7472, 0.25, 0.2666], ["Si", 0.5027, 0.5, 0.2666], ["Ge", 0.7472, 0.75, 0.2666], ["Si", 0.1223, 0.375, 0.2222], ["Ge", 0.3778, 0.125, 0.2222], ["Si", 0.1223, 0.875, 0.2222], ["Ge", 0.3778, 0.625, 0.2222], ["Si", 0.6223, 0.375, 0.2222], ["Ge", 0.8778, 0.125, 0.2222], ["Si", 0.6223, 0.875, 0.2222], ["Ge", 0.8778, 0.625, 0.2222], ["Si", 0.0027, 0.25, 0.1778], ["Ge", 0.2472, 0.0, 0.1778], ["Si", 0.0027, 0.75, 0.1778], ["Ge", 0.2472, 0.5, 0.1778], ["Si", 0.5027, 0.25, 0.1778], ["Ge", 0.7472, 0.0, 0.1778], ["Si", 0.5027, 0.75, 0.1778], ["Ge", 0.7472, 0.5, 0.1778], ["Si", 0.1223, 0.125, 0.1333], ["Ge", 0.3778, 0.375, 0.1333], ["Si", 0.1223, 0.625, 0.1333], ["Ge", 0.3778, 0.875, 0.1333], ["Si", 0.6223, 0.125, 0.1333], ["Ge", 0.8778, 0.375, 0.1333], ["Si", 0.6223, 0.625, 0.1333], ["Ge", 0.8778, 0.875, 0.1333], ["Si", 0.0091, 0.9913, 0.0885], ["Ge", 0.2449, 0.2515, 0.0867], ["Si", 0.0024, 0.5061, 0.0881], ["Ge", 0.2452, 0.7445, 0.0881], ["Si", 0.5, 0.0062, 0.0896], ["Ge", 0.7493, 0.2433, 0.0873], ["Si", 0.5122, 0.4926, 0.0889], ["Ge", 0.7417, 0.7503, 0.0879], ["Si", 0.1259, 0.3888, 0.0427], ["Ge", 0.3788, 0.1251, 0.042], ["Si", 0.1008, 0.8467, 0.0413], ["Ge", 0.3872, 0.6192, 0.0483], ["Si", 0.6202, 0.3618, 0.041], ["Ge", 0.8919, 0.1217, 0.0458], ["Si", 0.6168, 0.8848, 0.0455], ["Ge", 0.8654, 0.617, 0.0436], ["Si", 0.9935, 0.2689, 0.0035], ["Ge", 0.2558, 0.9625, 0.0078], ["Si", 0.9373, 0.7412, 0.9873], ["Ge", 0.2827, 0.4917, 0.9972], ["Si", 0.4789, 0.2648, 0.9938], ["Ge", 0.772, 0.9856, 0.002], ["Si", 0.477, 0.7691, 0.0065], ["Ge", 0.7691, 0.4639, 0.9968], ["O", 0.0261, 0.4833, 0.5425], ["Al", 0.8933, 0.6329, 0.7231], ["O", 0.0656, 0.0406, 0.8068], ["O", 0.0734, 0.7827, 0.8181], ["Al", 0.3615, 0.7515, 0.6142], ["O", 0.0153, 0.0735, 0.8963], ["Al", 0.9751, 0.1162, 0.8456], ["O", 0.0788, 0.3798, 0.627], ["O", 0.6527, 0.8297, 0.6436], ["Ti", 0.5402, 0.1876, 0.6331], ["O", 0.0643, 0.2565, 0.837], ["Ti", 0.948, 0.1619, 0.761], ["O", 0.2302, 0.7469, 0.4937], ["O", 0.1862, 0.8794, 0.7402], ["O", 0.2101, 0.2975, 0.5495], ["O", 0.3952, 0.6028, 0.6284], ["Al", 0.5646, 0.8143, 0.7505], ["O", 0.6339, 0.2007, 0.5811], ["O", 0.6088, 0.7819, 0.8029], ["Ti", 0.2731, 0.1949, 0.6892], ["O", 0.3784, 0.7675, 0.9031], ["Ti", 0.9103, 0.6936, 0.8123], ["O", 0.9451, 0.6574, 0.9464], ["O", 0.6205, 0.3498, 0.64], ["O", 0.2995, 0.37, 0.4742], ["Al", 0.5142, 0.4822, 0.6244], ["Al", 0.8761, 0.4654, 0.5242], ["Ti", 0.1487, 0.4313, 0.5745], ["O", 0.3142, 0.049, 0.81], ["Ti", 0.9709, 0.0085, 0.6747], ["O", 0.6426, 0.5787, 0.6163], ["O", 0.5185, 0.9571, 0.9226], ["Ti", 0.7373, 0.4108, 0.7841], ["Ti", 0.1305, 0.487, 0.6762], ["O", 0.4617, 0.2286, 0.52], ["Al", 0.9841, 0.2533, 0.6253], ["O", 0.3697, 0.1548, 0.7348], ["Ti", 0.8546, 0.7607, 0.5304], ["O", 0.7851, 0.4069, 0.5606], ["O", 0.0838, 0.2022, 0.97], ["O", 0.4063, 0.4119, 0.8907], ["Al", 0.2537, 0.8191, 0.9309], ["O", 0.8933, 0.4048, 0.4686], ["O", 0.6647, 0.8094, 0.878], ["O", 0.8351, 0.2858, 0.64], ["O", 0.2474, 0.5441, 0.5466], ["O", 0.6661, 0.9079, 0.7234], ["Ti", 0.5982, 0.8914, 0.5857], ["O", 0.6373, 0.158, 0.6828], ["O", 0.8651, 0.8658, 0.9812], ["Ti", 0.06, 0.7329, 0.6107], ["Ti", 0.6478, 0.6486, 0.8422], ["Al", 0.7389, 0.2883, 0.6879], ["O", 0.3753, 0.3637, 0.9854], ["O", 0.8282, 0.5961, 0.7733], ["O", 0.7131, 0.0408, 0.8676], ["O", 0.7085, 0.4183, 0.7223], ["O", 0.2604, 0.0144, 0.6695], ["Ti", 0.1372, 0.6344, 0.517], ["Al", 0.1362, 0.6779, 0.8558], ["O", 0.3651, 0.7891, 0.6718], ["Ti", 0.1439, 0.1143, 0.9258], ["O", 0.8224, 0.0086, 0.6544], ["Ti", 0.1084, 0.1468, 0.5407], ["O", 0.0178, 0.022, 0.5065], ["O", 0.7403, 0.7877, 0.5718], ["O", 0.5025, 0.4944, 0.6833], ["O", 0.7268, 0.0629, 0.9562], ["Al", 0.1893, 0.9624, 0.6216], ["O", 0.2234, 0.8162, 0.6019], ["O", 0.1348, 0.5952, 0.6254], ["O", 0.3156, 0.2806, 0.819], ["O", 0.5623, 0.7266, 0.9674], ["O", 0.4963, 0.4801, 0.4976], ["O", 0.2135, 0.3426, 0.6914], ["Ti", 0.3934, 0.2642, 0.8701], ["O", 0.8083, 0.6242, 0.8615], ["O", 0.8855, 0.3763, 0.8027], ["O", 0.6289, 0.5192, 0.8085], ["O", 0.7412, 0.517, 0.9458], ["O", 0.535, 0.6235, 0.8836], ["O", 0.4436, 0.4044, 0.5818], ["O", 0.1376, 0.7597, 0.9032], ["Ti", 0.5392, 0.7908, 0.9135], ["O", 0.0512, 0.1417, 0.658], ["Al", 0.6733, 0.1486, 0.8262], ["O", 0.4313, 0.91, 0.7437], ["O", 0.5748, 0.0739, 0.4665], ["Ti", 0.3696, 0.5724, 0.895], ["O", 0.2713, 0.5965, 0.8526], ["O", 0.5494, 0.0176, 0.6286], ["O", 0.4651, 0.8106, 0.5789], ["O", 0.6299, 0.6429, 0.4594], ["O", 0.5269, 0.2041, 0.951], ["O", 0.6164, 0.9939, 0.543], ["O", 0.0304, 0.5693, 0.8349], ["Al", 0.308, 0.9012, 0.7062], ["O", 0.838, 0.8413, 0.8174], ["Ti", 0.6102, 0.0855, 0.9158], ["O", 0.1852, 0.0564, 0.5777], ["O", 0.7594, 0.641, 0.6905], ["Ti", 0.0553, 0.8826, 0.7715], ["O", 0.1164, 0.2065, 0.7521], ["O", 0.0752, 0.5754, 0.4667], ["O", 0.5309, 0.6733, 0.7273], ["O", 0.964, 0.7604, 0.7458], ["Ti", 0.7416, 0.6946, 0.6304], ["O", 0.9421, 0.4258, 0.8955], ["O", 0.9627, 0.0072, 0.7336], ["Al", 0.9895, 0.411, 0.8437], ["O", 0.732, 0.2329, 0.4974], ["O", 0.2693, 0.1814, 0.8985], ["O", 0.8351, 0.614, 0.5142], ["O", 0.2109, 0.97, 0.9501], ["O", 0.3499, 0.8336, 0.9862], ["O", 0.0513, 0.8942, 0.6421], ["O", 0.3855, 0.2174, 0.6474], ["Ti", 0.1912, 0.1796, 0.8027], ["Ti", 0.3934, 0.6235, 0.6894], ["Al", 0.7287, 0.3196, 0.5984], ["Ti", 0.67, 0.9824, 0.674], ["O", 0.0263, 0.7377, 0.5502], ["O", 0.393, 0.9002, 0.4601], ["O", 0.8492, 0.1341, 0.8113], ["O", 0.8847, 0.3515, 0.9865], ["Ti", 0.3928, 0.3736, 0.5272], ["O", 0.8085, 0.831, 0.4806], ["O", 0.9892, 0.2082, 0.5712], ["O", 0.5452, 0.1893, 0.8658], ["O", 0.2849, 0.5711, 0.9483], ["O", 0.1458, 0.1594, 0.4691], ["O", 0.5939, 0.0249, 0.7995], ["O", 0.9092, 0.6973, 0.6262], ["O", 0.6573, 0.276, 0.7945], ["O", 0.9964, 0.5275, 0.7019], ["Al", 0.8648, 0.5521, 0.912], ["Ti", 0.4373, 0.0548, 0.776], ["Al", 0.6325, 0.5549, 0.7089], ["O", 0.8523, 0.2243, 0.7231], ["Ti", 0.6042, 0.1468, 0.5202], ["Al", 0.6952, 0.9048, 0.8326], ["O", 0.2494, 0.5768, 0.7057]]}, "structure_after_r2scan": {"lattice_angstrom": [[11.106, 0.0, 0.0], [0.0, 11.106, 0.0], [0.0, 0.0, 31.239]], "sites_fractional": [["Si", 0.0427, 0.0377, 0.455], ["Ge", 0.2407, 0.2555, 0.4408], ["Si", 0.9874, 0.4861, 0.4375], ["Ge", 0.2851, 0.7835, 0.4438], ["Si", 0.4878, 0.9856, 0.4384], ["Ge", 0.7761, 0.276, 0.4452], ["Si", 0.5379, 0.5321, 0.449], ["Ge", 0.7377, 0.7469, 0.4377], ["Si", 0.1169, 0.3723, 0.3952], ["Ge", 0.3791, 0.1311, 0.3994], ["Si", 0.1271, 0.8876, 0.4058], ["Ge", 0.3865, 0.6247, 0.4036], ["Si", 0.6268, 0.3842, 0.403], ["Ge", 0.8921, 0.1252, 0.4058], ["Si", 0.6189, 0.8772, 0.395], ["Ge", 0.8787, 0.6281, 0.3971], ["Si", 0.9996, 0.2454, 0.3539], ["Ge", 0.2474, 0.0047, 0.3559], ["Si", 0.0089, 0.7573, 0.3573], ["Ge", 0.2503, 0.5047, 0.3567], ["Si", 0.5069, 0.2547, 0.3567], ["Ge", 0.7533, 0.006, 0.357], ["Si", 0.5015, 0.7462, 0.3541], ["Ge", 0.7476, 0.5015, 0.3545], ["Si", 0.1223, 0.125, 0.3111], ["Ge", 0.3778, 0.375, 0.3111], ["Si", 0.1223, 0.625, 0.3111], ["Ge", 0.3778, 0.875, 0.3111], ["Si", 0.6223, 0.125, 0.3111], ["Ge", 0.8778, 0.375, 0.3111], ["Si", 0.6223, 0.625, 0.3111], ["Ge", 0.8778, 0.875, 0.3111], ["Si", 0.0027, 0.0, 0.2666], ["Ge", 0.2472, 0.25, 0.2666], ["Si", 0.0027, 0.5, 0.2666], ["Ge", 0.2472, 0.75, 0.2666], ["Si", 0.5027, 0.0, 0.2666], ["Ge", 0.7472, 0.25, 0.2666], ["Si", 0.5027, 0.5, 0.2666], ["Ge", 0.7472, 0.75, 0.2666], ["Si", 0.1223, 0.375, 0.2222], ["Ge", 0.3778, 0.125, 0.2222], ["Si", 0.1223, 0.875, 0.2222], ["Ge", 0.3778, 0.625, 0.2222], ["Si", 0.6223, 0.375, 0.2222], ["Ge", 0.8778, 0.125, 0.2222], ["Si", 0.6223, 0.875, 0.2222], ["Ge", 0.8778, 0.625, 0.2222], ["Si", 0.0027, 0.25, 0.1778], ["Ge", 0.2472, 0.0, 0.1778], ["Si", 0.0027, 0.75, 0.1778], ["Ge", 0.2472, 0.5, 0.1778], ["Si", 0.5027, 0.25, 0.1778], ["Ge", 0.7472, 0.0, 0.1778], ["Si", 0.5027, 0.75, 0.1778], ["Ge", 0.7472, 0.5, 0.1778], ["Si", 0.1223, 0.125, 0.1333], ["Ge", 0.3778, 0.375, 0.1333], ["Si", 0.1223, 0.625, 0.1333], ["Ge", 0.3778, 0.875, 0.1333], ["Si", 0.6223, 0.125, 0.1333], ["Ge", 0.8778, 0.375, 0.1333], ["Si", 0.6223, 0.625, 0.1333], ["Ge", 0.8778, 0.875, 0.1333], ["Si", 0.0076, 0.9917, 0.0886], ["Ge", 0.2451, 0.251, 0.0872], ["Si", 0.0023, 0.5061, 0.0886], ["Ge", 0.2436, 0.7455, 0.0883], ["Si", 0.4996, 0.006, 0.0896], ["Ge", 0.7484, 0.2432, 0.0877], ["Si", 0.5105, 0.4921, 0.0891], ["Ge", 0.7416, 0.7502, 0.0884], ["Si", 0.1238, 0.3867, 0.0435], ["Ge", 0.3753, 0.1223, 0.0418], ["Si", 0.0979, 0.8457, 0.0406], ["Ge", 0.3834, 0.6176, 0.0484], ["Si", 0.616, 0.3583, 0.0411], ["Ge", 0.8891, 0.1203, 0.0455], ["Si", 0.6141, 0.8818, 0.0455], ["Ge", 0.8641, 0.6158, 0.0442], ["Si", 0.9901, 0.2701, 0.0042], ["Ge", 0.2541, 0.959, 0.0087], ["Si", 0.9353, 0.74, 0.9883], ["Ge", 0.2781, 0.4897, 0.998], ["Si", 0.4719, 0.2621, 0.9945], ["Ge", 0.7686, 0.9818, 0.003], ["Si", 0.4739, 0.7657, 0.0066], ["Ge", 0.7646, 0.4627, 0.9992], ["O", 0.0257, 0.4697, 0.5431], ["Al", 0.9089, 0.6621, 0.7179], ["O", 0.0708, 0.0326, 0.8158], ["O", 0.0711, 0.7683, 0.8115], ["Al", 0.3684, 0.7426, 0.6165], ["O", 0.0031, 0.0622, 0.9019], ["Al", 0.968, 0.1082, 0.851], ["O", 0.0735, 0.3544, 0.6287], ["O", 0.6665, 0.8278, 0.6439], ["Ti", 0.5437, 0.1801, 0.6322], ["O", 0.0538, 0.2522, 0.8463], ["Ti", 0.9394, 0.1879, 0.7676], ["O", 0.2407, 0.7253, 0.4946], ["O", 0.1821, 0.9039, 0.7418], ["O", 0.1842, 0.2703, 0.552], ["O", 0.4018, 0.5936, 0.6293], ["Al", 0.5604, 0.8068, 0.7507], ["O", 0.6393, 0.1909, 0.5815], ["O", 0.6122, 0.7785, 0.8025], ["Ti", 0.2689, 0.1749, 0.6839], ["O", 0.3764, 0.7631, 0.9029], ["Ti", 0.9107, 0.6951, 0.8201], ["O", 0.9445, 0.6561, 0.9469], ["O", 0.6301, 0.3415, 0.64], ["O", 0.2927, 0.3537, 0.4795], ["Al", 0.5219, 0.4742, 0.6243], ["Al", 0.8768, 0.456, 0.5243], ["Ti", 0.1427, 0.4087, 0.576], ["O", 0.3171, 0.0556, 0.8116], ["Ti", 0.9779, 0.9667, 0.6859], ["O", 0.6485, 0.5738, 0.6179], ["O", 0.5175, 0.9509, 0.9253], ["Ti", 0.7415, 0.3981, 0.781], ["Ti", 0.1291, 0.4715, 0.6762], ["O", 0.4714, 0.228, 0.5192], ["Al", 0.9895, 0.2176, 0.6317], ["O", 0.3655, 0.1317, 0.7305], ["Ti", 0.862, 0.7504, 0.5301], ["O", 0.7896, 0.3951, 0.5614], ["O", 0.0821, 0.2053, 0.97], ["O", 0.4022, 0.4069, 0.8943], ["Al", 0.2519, 0.8187, 0.9305], ["O", 0.8923, 0.4, 0.468], ["O", 0.6599, 0.8047, 0.8771], ["O", 0.8405, 0.266, 0.6425], ["O", 0.2511, 0.5144, 0.5461], ["O", 0.6563, 0.9064, 0.7241], ["Ti", 0.6067, 0.8851, 0.5862], ["O", 0.6388, 0.1528, 0.6832], ["O", 0.8572, 0.861, 0.9802], ["Ti", 0.0674, 0.7132, 0.6106], ["Ti", 0.6458, 0.6468, 0.842], ["Al", 0.7368, 0.2856, 0.6871], ["O", 0.3706, 0.363, 0.9852], ["O", 0.8681, 0.6291, 0.7715], ["O", 0.7064, 0.0351, 0.8695], ["O", 0.7105, 0.4187, 0.721], ["O", 0.2713, 0.9938, 0.6654], ["Ti", 0.1453, 0.6146, 0.5177], ["Al", 0.14, 0.6748, 0.8541], ["O", 0.3617, 0.7745, 0.6748], ["Ti", 0.1358, 0.1099, 0.9271], ["O", 0.8364, 0.9977, 0.6634], ["Ti", 0.0933, 0.1219, 0.543], ["O", 0.0074, 0.0076, 0.5041], ["O", 0.7496, 0.7807, 0.5723], ["O", 0.5109, 0.4861, 0.6831], ["O", 0.7223, 0.0653, 0.958], ["Al", 0.1863, 0.9422, 0.6209], ["O", 0.2277, 0.7951, 0.6022], ["O", 0.1397, 0.5695, 0.6247], ["O", 0.3139, 0.287, 0.8225], ["O", 0.5556, 0.719, 0.9669], ["O", 0.4992, 0.478, 0.4948], ["O", 0.208, 0.3194, 0.6921], ["Ti", 0.3902, 0.2596, 0.8733], ["O", 0.8038, 0.6255, 0.8642], ["O", 0.8958, 0.3718, 0.7997], ["O", 0.6543, 0.5253, 0.8022], ["O", 0.7341, 0.522, 0.9491], ["O", 0.5322, 0.6148, 0.8813], ["O", 0.4519, 0.3972, 0.5818], ["O", 0.1392, 0.7664, 0.8988], ["Ti", 0.536, 0.788, 0.9141], ["O", 0.0642, 0.1101, 0.665], ["Al", 0.6672, 0.1453, 0.8288], ["O", 0.4237, 0.8943, 0.7478], ["O", 0.5771, 0.0627, 0.4675], ["Ti", 0.3664, 0.5683, 0.8959], ["O", 0.2741, 0.5922, 0.8515], ["O", 0.5586, 0.0114, 0.6289], ["O", 0.4728, 0.8033, 0.5821], ["O", 0.6321, 0.6399, 0.4588], ["O", 0.5134, 0.201, 0.9504], ["O", 0.6231, 0.9867, 0.5435], ["O", 0.0285, 0.5641, 0.8424], ["Al", 0.3084, 0.894, 0.7074], ["O", 0.8431, 0.8478, 0.8186], ["Ti", 0.6062, 0.0829, 0.9181], ["O", 0.1823, 0.0301, 0.5756], ["O", 0.7649, 0.6452, 0.6915], ["Ti", 0.0521, 0.9028, 0.774], ["O", 0.108, 0.2227, 0.7647], ["O", 0.0738, 0.5669, 0.4676], ["O", 0.533, 0.6656, 0.7275], ["O", 0.9658, 0.8138, 0.7213], ["Ti", 0.7502, 0.6889, 0.6297], ["O", 0.9133, 0.4173, 0.8957], ["O", 0.9631, 0.0302, 0.7428], ["Al", 0.9811, 0.4062, 0.8471], ["O", 0.7363, 0.2267, 0.4965], ["O", 0.2571, 0.1713, 0.8946], ["O", 0.8354, 0.6045, 0.5148], ["O", 0.2091, 0.9686, 0.9505], ["O", 0.347, 0.8303, 0.9858], ["O", 0.0528, 0.8717, 0.641], ["O", 0.3859, 0.207, 0.6443], ["Ti", 0.188, 0.1834, 0.8124], ["Ti", 0.3959, 0.608, 0.6902], ["Al", 0.7409, 0.3033, 0.5992], ["Ti", 0.6761, 0.9784, 0.6751], ["O", 0.0335, 0.72, 0.5505], ["O", 0.3919, 0.8951, 0.4613], ["O", 0.8446, 0.136, 0.8165], ["O", 0.8821, 0.3532, 0.9867], ["Ti", 0.4032, 0.3757, 0.5259], ["O", 0.8141, 0.8215, 0.4811], ["O", 0.9765, 0.1647, 0.5785], ["O", 0.542, 0.1874, 0.867], ["O", 0.2791, 0.5699, 0.9482], ["O", 0.1403, 0.147, 0.4684], ["O", 0.5919, 0.0233, 0.8001], ["O", 0.916, 0.6761, 0.6261], ["O", 0.6548, 0.2748, 0.7968], ["O", 0.0051, 0.5411, 0.7013], ["Al", 0.8569, 0.5511, 0.9149], ["Ti", 0.4335, 0.0478, 0.7752], ["Al", 0.639, 0.5561, 0.7078], ["O", 0.8422, 0.2383, 0.7282], ["Ti", 0.6093, 0.1405, 0.5193], ["Al", 0.6945, 0.903, 0.8327], ["O", 0.2542, 0.5522, 0.7052]]}, "definitions": "The barrier for holes is the channel's valence edge less the insulator's, and that for electrons is the insulator's conduction edge less the channel's. By our own rule, the glass's valence edge passes over one filled level for every 20 anions, which in oxides usually puts it 0.2 to 0.7 eV under the highest, and with nitrogen can put it further. Its conduction edge passes over up to as many empty levels that are spread over fewer than ten atoms.", "run_times": ["r²SCAN and HSE06 on the channel's crystal in our DFT code (8 atoms): 40 s on 16 vCPUs (AMD EPYC).", "melt, quench and vibrations of the glass with PET-MAD, 6 runs (112 atoms): 2,667 to 2,996 s each on 4 vCPUs (AMD EPYC).", "r²SCAN relaxation of the glass in our DFT code, 6 runs (112 atoms): 187 to 575 s each on 16 vCPUs (AMD EPYC, Intel Xeon).", "levels of the glass in our DFT code, once with HSE06 and twice with dielectric-dependent PBE0, 6 runs (112 atoms): 313 to 1,207 s each on 16 vCPUs (AMD EPYC, Intel Xeon).", "melt and quench of the insulator on the channel with PET-MAD, 10 runs (230 atoms): 1,176 to 1,997 s each on 16 vCPUs (AMD EPYC).", "r²SCAN relaxation of the stack in our DFT code, 10 runs (230 atoms): 217 to 369 s each on 16 vCPUs (AMD EPYC, Intel Xeon)."]}